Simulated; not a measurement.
{"formula": "Y2Pt2Si3", "space_group": "Cmcm", "property": "Bader charges", "method": {"name": "r²SCAN, with Bader's analysis of the density", "program": "our DFT code", "known_error": "In our tests on over 100 crystals, our DFT code's and VASP's mean charges of an element differed by 0.01 e in the median, and by about 0.3 e at most, in perchlorates, where our DFT code's match a calculation with all the electrons."}, "notes": ["Sites are numbered by element in the order of the structure's list, and are given only where an element's atoms differ by 0.05 e or more.", "A Bader charge is not an oxidation state: in a salt it's usually smaller, and in an alloy it also counts how the atoms share the space.", "Our own script averages the atoms' charges, and gives any maximum of the density on a bond between two like atoms of a non-metal or metalloid to those atoms.", "Electrons between the atoms, as in an electride, count as an atom's unless the density has a maximum there.", "The values leave out spin–orbit coupling."], "structure": {"cell": {"a": 4.159, "b": 17.538, "c": 6.892}, "sites": [["Y", "4c", 0, 0.0549, 0.25], ["Y", "4c", 0, 0.8471, 0.25], ["Pt", "8f", 0, 0.3086, 0.5465], ["Si", "4c", 0, 0.2262, 0.25], ["Si", "8f", 0, 0.4398, 0.072]], "relaxed_in": "r²SCAN", "starting_structure": "a calculated one from the Alexandria database"}, "values": {"mean_charges_e": {"Y": 1.68, "Pt": -1.28, "Si": -0.27}, "charges_of_unlike_sites_e": {"Si1": 0.57, "Si2": -0.69}, "mean_basin_volumes_Å3": {"Y": 14.7, "Pt": 21.8, "Si": 17.6}}, "ground_state": {"method": "r²SCAN", "program": "our DFT code", "energy_above_hull_meV_per_atom": 77, "magnetic_order": "none"}, "run_times": {"this_property": ["Our DFT code, r²SCAN single point with Bader charges (14 atoms, 360 k-points): 17 s on 16 vCPUs (AMD EPYC)."]}}